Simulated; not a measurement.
{"material": "amorphous Si₆₇N₂₃H₁₀ at 2.348 g/cm³", "family": "covalent amorphous films", "design": {"base": "Si", "second": "N", "second_percent": 23, "third": "H", "third_percent": 10, "fourth": null, "fourth_percent": 0, "packing": 94}, "nominal_atomic_percent": {"H": 10.0, "N": 23.0, "Si": 67.0}, "method": "One cell of this glass, which learned potentials quenched from the melt and DFT then relaxed. One cell's values scatter about the glass's. Springs hindered gas molecules from forming while it was hot, and where there is Si they also hinder any O from bonding to C or H. The density is an input. So fast a quench leaves far more dangling bonds than a real film has, and the composition may really crystallise or unmix. VASP then calculated the cells in r²SCAN+rVV10 at one k-point, without spin. A cell counts as relaxed if no force is over 0.15 eV/Å. A learned potential proposes how the ions follow a strain or a field, and directions in which it slides are pinned. That can leave one cell's modulus a fifth too high. The moduli are Voigt's averages, an upper bound. Neighbours are counted within 0.4 Å of the sum of their covalent radii but not across four-membered rings, and their means are over the atoms other than hydrogen. The mean bond length averages each kind of bond's median, and leaves out bonds to hydrogen. The formation energy is from the elements' crystals and molecules, whose runs had their own cutoff and k-meshes, with no correction. The electrons' responses are plain r²SCAN's. The spectrum is of independent electrons on a finer mesh, with the empty bands raised by HSE06's shift. The index is at 633 nm, from ε∞ in a finite field, with that spectrum's dispersion. A defect's absorption can pull a cell's index below √ε∞.", "check_against_measurements": {"summary": "Against measurements on deposited films, at their measured densities, this method's mean error, and its root-mean-square error in a change, were: Young's modulus 15% high and 31% (9 cases, and 4 with no value); index 31% high and 76% (10 cases, and 7 with no value); dielectric constant κ 4% low and 23% (13 cases, and 1 with no value). Over amorphous materials of all sorts, they were 1% high and 2% for 50 bond lengths, and 1% high and 13% for 53 coordination numbers. The index did no better than predicting no change. No formation energy or thermal conductivity was compared.", "properties": {"Young's modulus": {"bar": "missed, with an error in a change of 31%, against a bar of 22% and 143% for predicting no change", "least_change_taken_as_resolved": "37%"}, "dielectric constant κ": {"bar": "missed, with an error in a change of 23%, against a bar of 15% and 40% for predicting no change", "least_change_taken_as_resolved": "27%"}, "mean bond length": {"bar": "missed, with an error in a change of 2.7% among films, against a bar of 2% and 22% for predicting no change", "least_change_taken_as_resolved": "4%"}, "mean coordination number": {"bar": "missed, with an error in a change of 13% (15% among films), against a bar of 10% and 69% for predicting no change", "least_change_taken_as_resolved": "17%"}}, "failed": {"refractive index": "an error in a change of 76%, against a bar of 3.5% and 18% for predicting no change"}}, "atoms_in_the_cell": {"H": 11, "N": 25, "Si": 73}, "density_g_per_cm3": 2.348, "youngs_modulus_gpa": 122.335, "mean_coordination": 3.704, "mean_bond_length_angstrom": 2.117, "formation_energy_ev_per_atom": -0.24, "pressure_gpa": -2.539, "bulk_modulus_gpa": 75.241, "shear_modulus_gpa": 49.769, "hse06_gap_between_levels_at_gamma_ev": 0.262, "failures": ["It gave no response to a field. Its gap in r²SCAN is under 0.25 eV, which is too narrow for a finite field."], "structure_from_the_learned_potential": {"cubic_cell_side_angstrom": 11.948, "positions_angstrom": {"H": [[2.21, 2.157, 8.165], [1.646, 3.619, 6.751], [1.803, 9.995, 2.33], [11.804, 9.058, 9.11], [1.631, 0.26, 6.92], [4.482, 6.524, 9.081], [2.012, 6.97, 2.788], [2.583, 0.439, 2.315], [1.295, 3.48, 3.883], [11.594, 5.105, 8.902], [0.278, 7.618, 7.091]], "N": [[1.501, 1.085, 10.508], [10.753, 9.895, 1.904], [6.312, 5.221, 6.61], [1.272, 3.784, 10.403], [11.302, 7.265, 1.216], [10.871, 4.64, 0.506], [2.984, 5.383, 5.445], [0.518, 11.666, 0.85], [2.599, 8.207, 9.666], [1.039, 9.113, 0.005], [2.904, 11.151, 8.957], [0.761, 6.521, 10.823], [4.085, 1.704, 9.773], [2.124, 5.624, 8.334], [3.158, 7.285, 0.429], [3.873, 5.167, 2.522], [4.153, 0.915, 7.123], [1.512, 5.131, 1.038], [3.322, 10.338, 6.271], [3.43, 7.587, 7.002], [11.112, 1.722, 10.875], [4.128, 3.717, 7.559], [10.252, 9.398, 11.223], [3.697, 3.442, 0.2], [0.873, 2.524, 0.913]], "Si": [[4.842, 4.225, 1.37], [9.514, 10.702, 6.507], [9.36, 3.397, 7.92], [9.382, 1.775, 11.033], [0.944, 5.278, 9.584], [11.08, 1.805, 5.353], [2.679, 6.18, 1.736], [8.629, 9.216, 8.204], [0.082, 5.909, 0.398], [8.035, 1.853, 3.365], [10.551, 9.73, 9.531], [6.069, 11.151, 4.742], [6.085, 5.792, 11.792], [2.806, 7.143, 5.452], [3.16, 6.975, 8.568], [5.435, 1.176, 5.96], [7.381, 10.176, 2.939], [0.476, 2.317, 9.781], [11.213, 1.94, 7.763], [5.779, 2.237, 2.495], [4.247, 9.097, 7.103], [10.267, 6.98, 2.672], [6.992, 6.76, 3.571], [0.178, 11.917, 4.265], [3.632, 9.593, 9.256], [2.704, 4.604, 7.005], [11.326, 3.246, 1.54], [5.665, 0.786, 0.662], [3.02, 0.377, 10.233], [8.07, 7.938, 5.362], [4.311, 8.444, 4.108], [0.49, 1.131, 11.883], [0.442, 7.72, 5.613], [4.155, 2.209, 4.217], [6.27, 4.158, 10.096], [8.525, 9.539, 11.601], [6.072, 9.046, 5.717], [8.585, 3.822, 10.217], [1.902, 7.805, 11.192], [10.259, 11.819, 8.428], [9.474, 4.914, 6.059], [7.726, 11.431, 1.023], [11.213, 11.566, 2.06], [9.49, 1.307, 1.492], [2.941, 11.634, 7.292], [8.104, 7.081, 11.355], [8.498, 5.46, 2.366], [3.684, 2.178, 8.184], [6.18, 4.972, 4.857], [11.76, 3.693, 3.922], [5.23, 9.659, 10.862], [11.164, 9.82, 5.07], [1.935, 3.684, 0.134], [8.159, 0.565, 9.287], [4.837, 2.522, 11.078], [8.812, 0.915, 5.467], [5.827, 4.051, 7.756], [9.756, 9.224, 3.243], [4.865, 7.72, 0.241], [3.747, 10.62, 4.584], [8.074, 7.127, 8.986], [7.732, 6.229, 6.907], [11.151, 5.907, 4.672], [8.27, 4.003, 4.217], [3.96, 4.575, 4.209], [7.449, 1.945, 7.325], [5.82, 8.365, 2.356], [3.916, 11.221, 0.116], [7.308, 10.359, 9.803], [11.328, 8.91, 0.569], [9.196, 5.102, 0.153], [1.77, 10.428, 0.907], [2.494, 0.47, 3.799]]}}, "structure_relaxed_by_dft": {"cubic_cell_side_angstrom": 11.948, "positions_angstrom": {"H": [[2.177, 2.134, 8.17], [1.607, 3.597, 6.734], [1.862, 10.005, 2.339], [11.8, 9.08, 9.108], [1.587, 0.221, 6.931], [4.468, 6.463, 9.087], [1.973, 6.96, 2.814], [2.643, 0.422, 2.296], [1.341, 3.526, 3.917], [11.56, 5.122, 8.893], [0.3, 7.66, 7.123]], "N": [[1.519, 1.083, 10.513], [10.775, 9.892, 1.93], [6.297, 5.242, 6.605], [1.27, 3.789, 10.389], [11.307, 7.262, 1.221], [10.876, 4.638, 0.487], [2.974, 5.389, 5.439], [0.532, 11.667, 0.858], [2.614, 8.193, 9.663], [1.041, 9.11, 0.012], [2.924, 11.13, 8.965], [0.758, 6.522, 10.817], [4.085, 1.695, 9.768], [2.102, 5.621, 8.318], [3.147, 7.274, 0.429], [3.854, 5.163, 2.522], [4.125, 0.903, 7.122], [1.511, 5.133, 1.026], [3.343, 10.328, 6.285], [3.423, 7.591, 7.001], [11.135, 1.697, 10.845], [4.103, 3.718, 7.554], [10.249, 9.42, 11.245], [3.71, 3.454, 0.18], [0.869, 2.536, 0.896]], "Si": [[4.842, 4.236, 1.37], [9.516, 10.746, 6.546], [9.393, 3.415, 7.883], [9.408, 1.789, 11.039], [0.923, 5.283, 9.573], [11.098, 1.83, 5.336], [2.657, 6.184, 1.749], [8.619, 9.291, 8.24], [0.083, 5.91, 0.391], [8.046, 1.845, 3.382], [10.566, 9.776, 9.558], [6.074, 11.139, 4.733], [6.078, 5.78, 11.759], [2.794, 7.147, 5.453], [3.163, 6.955, 8.561], [5.412, 1.132, 5.967], [7.348, 10.169, 2.931], [0.502, 2.31, 9.768], [11.246, 1.951, 7.747], [5.773, 2.242, 2.522], [4.285, 9.083, 7.099], [10.26, 6.971, 2.675], [6.949, 6.703, 3.507], [0.168, 11.919, 4.266], [3.651, 9.575, 9.269], [2.665, 4.594, 6.99], [11.313, 3.239, 1.534], [5.666, 0.795, 0.688], [3.03, 0.361, 10.243], [8.075, 7.904, 5.258], [4.295, 8.436, 4.098], [0.496, 1.127, 11.882], [0.433, 7.741, 5.634], [4.119, 2.196, 4.231], [6.295, 4.141, 10.081], [8.517, 9.541, 11.656], [6.081, 9.025, 5.687], [8.609, 3.824, 10.201], [1.901, 7.801, 11.187], [10.275, 11.864, 8.465], [9.49, 4.907, 6.031], [7.734, 11.446, 1.051], [11.21, 11.57, 2.059], [9.521, 1.319, 1.488], [2.914, 11.614, 7.297], [8.114, 7.089, 11.333], [8.503, 5.444, 2.355], [3.664, 2.176, 8.182], [6.169, 4.946, 4.848], [11.797, 3.709, 3.908], [5.214, 9.679, 10.903], [11.146, 9.827, 5.083], [1.938, 3.687, 0.119], [8.152, 0.566, 9.342], [4.851, 2.511, 11.071], [8.815, 0.961, 5.51], [5.802, 4.072, 7.749], [9.734, 9.204, 3.247], [4.854, 7.708, 0.245], [3.746, 10.607, 4.586], [8.179, 7.151, 8.921], [7.746, 6.241, 6.859], [11.161, 5.934, 4.672], [8.258, 4.003, 4.209], [3.945, 4.56, 4.212], [7.443, 1.96, 7.376], [5.801, 8.334, 2.359], [3.913, 11.237, 0.156], [7.291, 10.373, 9.865], [11.33, 8.915, 0.582], [9.203, 5.107, 0.145], [1.773, 10.423, 0.911], [2.49, 0.445, 3.783]]}}, "run_times": ["melt and quenches on learned NEPs in LAMMPS, and an anneal on PET-MAD-S 1.6, 6 runs (109 atoms): 3,534 to 7,419 s each on 4 vCPUs (AMD EPYC, Intel Xeon).", "r²SCAN+rVV10 relaxation in VASP, 6 runs (109 atoms): 566 to 954 s each on 16 vCPUs (AMD EPYC).", "r²SCAN response to a field in VASP, 2 runs (109 atoms): 1,750 to 3,063 s each on 16 vCPUs (AMD EPYC).", "r²SCAN+rVV10 force constants in VASP, 2 runs (109 atoms): 749 to 832 s each on 16 vCPUs (AMD EPYC).", "r²SCAN+rVV10 elastic constants in VASP, 6 runs (109 atoms): 815 to 1,446 s each on 16 vCPUs (AMD EPYC).", "HSE06 levels in VASP, 4 runs (109 atoms): 96 to 132 s each on 16 vCPUs (AMD EPYC).", "r²SCAN optical spectrum in VASP, 4 runs (109 atoms): 352 to 439 s each on 16 vCPUs (AMD EPYC, Intel Xeon).", "r²SCAN response to a field in VASP, with no result, 2 runs: 56 to 5,016 s each on 16 vCPUs (Intel Xeon)."]}